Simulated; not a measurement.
{"formula": "FeMo3S4", "space_group": "P-1", "property": "phonon spectrum", "method": {"name": "harmonic phonons by finite displacements in r²SCAN", "program": "The DFT code for the forces and phonopy 4.13 for the interpolation, with our own scripts for the force constants and sums", "known_error": "In our tests of r²SCAN on magnetic insulators, mostly with a U, the highest optical frequency at Γ, without any longitudinal shift, was typically 1% from the measured one and at worst 35% (17 crystals), and the entropy, which lacks the spins' part, up to 22% too low (4)."}, "notes": ["The force constants are from frozen waves at 8 distinct wavevectors, on a superlattice that is at least 12 Å across.", "The LO–TO splitting is from Born charges and ε∞ found by perturbation theory with PBEsol+U, on the crystal as relaxed in PBEsol+U, with a U of 3.5 eV on Fe and 4.38 eV on Mo, so the longitudinal modes and the highest frequency are less sure than the rest.", "The optical frequencies at Γ are without the shift of the longitudinal modes.", "The sums over the modes are given whether or not the crystal survives to each temperature, and leave out anharmonicity, thermal expansion and the spins' part.", "An instability between the calculated wavevectors could be missed, as could a weak one to a uniform strain.", "The Debye temperature is that of a Debye spectrum with the same mean frequency, and can lie far from the usual one, which rests on the sound waves.", "The dispersion's lines are in the reciprocal axes of the conventional cell, and run from Γ up to the wave that doubles the primitive cell. A point with * is interpolated, which is least sure for the lowest branches, and can make a real mode imaginary. At ζ = 0 the longitudinal modes have their shift for that direction.", "Wavevectors q are in the reciprocal axes of the conventional cell.", "The remaining notes are on the crystal's structure and ground state.", "r²SCAN's large moments can open a gap in a chalcogenide or pnictide of Fe, Co or Ni that is really a metal, as FeSe is, though a real gap may also be over twice as wide.", "r²SCAN can choose the wrong magnetic order, or give one to a crystal that really has none.", "r²SCAN puts the magnetic metals Cr, Fe and Co too low in energy beside many of their compounds, so this crystal's energy above the hull may be too high."], "structure": {"cell": {"a": 6.488, "b": 6.516, "c": 6.528, "alpha": 98.13, "beta": 91.67, "gamma": 95.41}, "sites": [["Fe", "2i", -0.0122, 0.1485, 0.4103], ["Mo", "2i", 0.2257, 0.4107, 0.0476], ["Mo", "2i", 0.4162, 0.5375, 0.728], ["Mo", "2i", 0.4558, 0.7765, 0.0988], ["S", "2i", 0.1394, 0.7224, 0.8886], ["S", "2i", 0.2043, 0.187, 0.7121], ["S", "2i", 0.2659, 0.6398, 0.3818], ["S", "2i", 0.361, 0.1401, 0.2261]], "relaxed_in": "r²SCAN", "starting_structure": "a measured one from the Crystallography Open Database"}, "values": {"has_imaginary_modes": false, "highest_frequency_cm-1": 410, "optical_frequencies_at_gamma_cm-1": [65, 75, 111, 116, 129, 141, 165, 170, 194, 198, 206, 211, 211, 220, 227, 233, 240, 244, 248, 249, 259, 266, 266, 276, 277, 280, 281, 288, 293, 301, 302, 309, 316, 322, 323, 331, 334, 347, 359, 377, 384, 386, 390, 403, 406], "highest_longitudinal_frequency_at_gamma_cm-1": 410, "frequencies_at_zone_boundary_cm-1": {"q = (1/2, 0, 0)": [45, 62, 79, 85, 94, 106, 119, 120, 143, 149, 168, 177, 202, 208, 217, 218, 218, 227, 231, 233, 247, 248, 253, 257, 259, 261, 269, 273, 284, 290, 292, 298, 300, 301, 309, 312, 320, 323, 329, 341, 352, 357, 381, 384, 384, 392, 407, 408], "q = (0, 1/2, 1/2)": [48, 77, 87, 95, 100, 115, 117, 126, 128, 152, 163, 184, 195, 201, 201, 214, 220, 226, 232, 237, 247, 251, 253, 256, 263, 267, 271, 272, 285, 290, 293, 297, 299, 305, 306, 309, 319, 321, 333, 344, 353, 360, 378, 385, 386, 389, 401, 406], "q = (0, 0, 1/2)": [51, 58, 69, 82, 95, 114, 118, 125, 139, 147, 165, 182, 193, 208, 209, 216, 221, 229, 236, 236, 244, 245, 251, 253, 261, 266, 270, 279, 280, 292, 294, 297, 298, 303, 305, 310, 322, 324, 335, 339, 352, 362, 382, 383, 387, 387, 404, 405], "q = (0, 1/2, 0)": [54, 55, 64, 78, 90, 110, 113, 120, 147, 152, 161, 189, 193, 205, 208, 212, 220, 231, 235, 239, 242, 247, 258, 260, 260, 270, 277, 279, 281, 287, 290, 294, 300, 301, 309, 314, 319, 321, 330, 331, 351, 359, 378, 383, 390, 394, 404, 406], "q = (1/2, 1/2, 1/2)": [59, 78, 88, 103, 115, 116, 121, 132, 135, 154, 154, 177, 194, 196, 198, 208, 216, 225, 227, 242, 248, 253, 254, 260, 261, 264, 269, 273, 283, 289, 296, 297, 301, 304, 309, 312, 320, 321, 331, 349, 354, 359, 378, 381, 386, 387, 405, 405], "q = (1/2, 0, 1/2)": [59, 73, 76, 99, 101, 108, 116, 124, 124, 164, 167, 174, 192, 200, 203, 205, 221, 226, 236, 240, 245, 253, 254, 259, 262, 270, 276, 280, 282, 286, 287, 290, 300, 302, 311, 313, 319, 326, 332, 344, 350, 361, 373, 384, 385, 389, 405, 406], "q = (1/2, 1/2, 0)": [61, 77, 84, 98, 98, 112, 123, 123, 129, 155, 161, 183, 193, 200, 212, 214, 220, 227, 229, 241, 243, 244, 252, 255, 265, 267, 271, 275, 286, 286, 288, 296, 298, 300, 310, 312, 322, 323, 328, 336, 353, 357, 379, 382, 388, 393, 405, 408]}, "dispersion_cm-1": {"(ζ, 0, 0)": {"ζ = 0": [0, 0, 0, 75, 85, 113, 115, 129, 141, 167, 170, 194, 198, 206, 211, 211, 221, 227, 233, 240, 245, 248, 249, 259, 266, 267, 277, 277, 280, 281, 289, 293, 301, 302, 309, 316, 322, 324, 331, 334, 349, 359, 377, 384, 387, 390, 406, 409], "ζ = 1/4*": [27, 39, 70, 75, 91, 106, 119, 124, 135, 161, 169, 187, 196, 208, 210, 219, 219, 229, 233, 236, 246, 250, 253, 254, 262, 269, 270, 279, 280, 284, 289, 294, 300, 304, 307, 315, 322, 322, 329, 339, 351, 358, 378, 384, 385, 392, 406, 409], "ζ = 1/2": [45, 62, 79, 85, 94, 106, 119, 120, 143, 149, 168, 177, 202, 208, 217, 218, 218, 227, 231, 233, 247, 248, 253, 257, 259, 261, 269, 273, 284, 290, 292, 298, 300, 301, 309, 312, 320, 323, 329, 341, 352, 357, 381, 384, 384, 392, 407, 408]}, "(0, ζ, 0)": {"ζ = 0": [0, 0, 0, 66, 75, 116, 116, 129, 141, 165, 170, 194, 198, 206, 211, 211, 220, 227, 233, 240, 245, 248, 254, 259, 266, 267, 277, 277, 280, 281, 288, 293, 302, 302, 310, 316, 322, 324, 331, 334, 347, 359, 377, 384, 390, 391, 403, 406], "ζ = 1/4*": [32, 39, 62, 72, 77, 102, 121, 127, 143, 158, 165, 191, 199, 204, 206, 212, 222, 223, 235, 238, 244, 252, 258, 259, 265, 268, 274, 278, 279, 285, 290, 293, 298, 304, 308, 316, 320, 323, 331, 333, 349, 359, 377, 383, 390, 393, 403, 406], "ζ = 1/2": [54, 55, 64, 78, 90, 110, 113, 120, 147, 152, 161, 189, 193, 205, 208, 212, 220, 231, 235, 239, 242, 247, 258, 260, 260, 270, 277, 279, 281, 287, 290, 294, 300, 301, 309, 314, 319, 321, 330, 331, 351, 359, 378, 383, 390, 394, 404, 406]}, "(0, 0, ζ)": {"ζ = 0": [0, 0, 0, 73, 75, 113, 115, 129, 141, 167, 170, 194, 198, 206, 211, 212, 220, 227, 236, 240, 245, 248, 250, 259, 266, 268, 277, 280, 280, 285, 290, 293, 301, 302, 310, 316, 322, 324, 331, 334, 347, 359, 379, 384, 387, 390, 403, 406], "ζ = 1/4*": [34, 36, 70, 73, 82, 107, 115, 128, 136, 160, 169, 188, 196, 202, 212, 218, 220, 228, 232, 240, 247, 249, 250, 255, 262, 272, 274, 276, 280, 286, 290, 294, 301, 304, 309, 312, 322, 326, 333, 334, 353, 360, 380, 384, 386, 390, 403, 406], "ζ = 1/2": [51, 58, 69, 82, 95, 114, 118, 125, 139, 147, 165, 182, 193, 208, 209, 216, 221, 229, 236, 236, 244, 245, 251, 253, 261, 266, 270, 279, 280, 292, 294, 297, 298, 303, 305, 310, 322, 324, 335, 339, 352, 362, 382, 383, 387, 387, 404, 405]}}, "density_of_states": {"bin_width_cm-1": 25, "percent_of_modes": [0, 1, 4, 5, 6, 4, 4, 5, 8, 9, 12, 12, 10, 5, 4, 8, 4]}, "mean_frequency_cm-1": 249, "mean_frequency_by_element_cm-1": {"Fe": 143, "Mo": 236, "S": 285}, "debye_temperature_of_the_mean_frequency_K": 477, "widest_gap_cm-1": 11, "branch_groups": [{"branches": 42, "range_cm-1": [0, 362], "kinetic_energy_percent": {"S": 46, "Mo": 40, "Fe": 14}}, {"branches": 4, "range_cm-1": [373, 394], "kinetic_energy_percent": {"S": 80, "Mo": 18}}, {"branches": 2, "range_cm-1": [401, 410], "kinetic_energy_percent": {"S": 79, "Mo": 19}}], "zero_point_energy_meV_per_atom": 46.2, "vibrational_free_energy_meV_per_atom": {"50 K": 46, "100 K": 44, "200 K": 32, "298 K": 11, "600 K": -94, "1000 K": -291}, "vibrational_entropy_J_per_K_mol_atoms": {"50 K": 1.6, "100 K": 6.1, "200 K": 16.4, "298 K": 24.6, "600 K": 40.9, "1000 K": 53.3}, "isochoric_heat_capacity_J_per_K_mol_atoms": {"50 K": 3.4, "100 K": 10.4, "200 K": 18.9, "298 K": 21.9, "600 K": 24.1, "1000 K": 24.6}, "isochoric_specific_heat_at_298_K_J_per_g_K": 0.371, "mean_on_site_force_constant_N_per_m": {"Fe": 87, "Mo": 358, "S": 166}, "rms_displacement_along_one_axis_at_298_K_Å": {"Fe": 0.118, "Mo": 0.06, "S": 0.076}, "rms_displacement_along_one_axis_at_0_K_Å": {"Fe": 0.053, "Mo": 0.031, "S": 0.047}, "rms_displacement_by_axis_at_298_K_Å": {"Fe": {"a": 0.149, "b": 0.096, "c": 0.102}, "Mo": {"a": 0.06, "b": 0.06, "c": 0.06}, "S": {"a": 0.076, "b": 0.077, "c": 0.075}}}, "ground_state": {"method": "r²SCAN", "program": "dft", "energy_above_hull_meV_per_atom": 23, "magnetic_order": "antiferromagnetic"}, "notes_on_the_results": {"notes": ["The zone's boundary is listed only where a wave doubles the cell. The softest mode there has 43% of its kinetic energy on Mo, 35% on Fe and 22% on S. Fe moves furthest.", "The forces are those of its calculated antiferromagnetic order at 0 K."]}, "run_times": {"this_property": ["r²SCAN single point, 217 runs (spin-polarised): from 61 s (32 atoms, 128 k-points) to 4.9 min (64 atoms, 64 k-points) on 16 vCPUs, summing to 12 h.", "PBEsol+U single point, 3 runs (32 atoms, spin-polarised): from 26 s (24 k-points) to 73 s (90 k-points) on 16 vCPUs (AMD EPYC), summing to 2.6 min.", "PBEsol+U search for the lowest filling of the orbitals (32 atoms, 9 k-points, spin-polarised, light settings): 27 min on 16 vCPUs (AMD EPYC).", "PBEsol+U relaxation (32 atoms, 40 k-points, spin-polarised, 12 steps): 2.5 min on 16 vCPUs (AMD EPYC).", "PBEsol+U single point with band energies, 3 runs (32 atoms, 90 k-points, spin-polarised): from 49 s (bands at 15 k-points) to 1.9 min (bands at 143 k-points) on 16 vCPUs (AMD EPYC), summing to 3.5 min.", "PBEsol+U DFPT permittivity and Born charges with their ground state (32 atoms, 50 k-points, 256-point k-mesh for the field's response in a reduced basis, spin-polarised): 25 min on 32 vCPUs (Intel Xeon).", "phonopy, phonon spectrum and thermal properties from given force constants (16 atoms): 5 s on 4 vCPUs (AMD EPYC).", "phonopy, phonon density of states from given force constants (16 atoms): 3 s on 4 vCPUs (AMD EPYC).", "phonopy, phonon dispersion from given force constants (16 atoms): 1 s on 4 vCPUs (AMD EPYC).", "Together these used 212 vCPU-hours."]}}